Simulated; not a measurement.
{"fragment": "SiH3SiH2", "formula": "Si2H5", "face": "Ir(100)", "about": "Part of a network of reactions for the thermal atomic layer deposition of Ir on itself. The slab was cut from the crystal at rev-vdW-DF2's lattice (a = 3.859 Å), and is 7.7 Å thick, with its lowest 60% of atoms held. In rev-vdW-DF2 its surface energy is 22% above that of the lowest face that was tried, (111). In rev-vdW-DF2's tests of this slab with Cl, CO and an adatom, a finer k-mesh than the energies' moved an energy of adsorption by up to 0.009 eV (0.5%), a wider cell (where the site was the same) by 0.02 eV (0.9%), and more held layers by 0.06 eV (3.3%), where the percentages are of those energies' mean size. This face is as it was cut. A real clean Ir(100) takes on a denser, nearly hexagonal top layer, which many adsorbates undo, and which wasn't calculated.", "method": "Plane-wave PAW DFT. rev-vdW-DF2 made the structures and vibrations, from starts that learned potentials proposed, and r²SCAN+rVV10, optB88-vdW and RPBE are single points on those structures. optB88-vdW is close kin to rev-vdW-DF2, so their agreement shows little, and RPBE has no dispersion, so it binds large fragments too weakly. A star marks what is adsorbed. Each fragment is alone in its cell on a clean face, where a film that grows is crowded and rough. Energies are electronic, with no zero-point energy unless they say so. The slab is Ir80, with its lowest 48 atoms held, in a cell of 1.19 nm² by 25 Å, with a dipole correction. Its k-mesh is 2×2 shifted for structures and 3×3 shifted for energies, which are extrapolated from a Gaussian smearing of 0.2 eV. Each energy had a search for lower electronic states. rev-vdW-DF2's also tested for a magnet, and the other methods have spin only where it found one. Free molecules and solids were relaxed in rev-vdW-DF2 too, in cells and meshes of their own, and each method has one cutoff for them and the slab. Atoms count as bonded within 1.22 times the sum of their covalent radii plus 0.1 Å, and hollows of different stacking aren't told apart. Wavenumbers are with the slab held still, so by the reduced mass the stretch of a bond to one of its atoms is too low, by up to about half where that atom is much the lighter.", "search": "The learned potential PET-MAD relaxed 40 starts, which were made by docking it at random sites. Another learned potential relaxed 96 more starts. DFT relaxed 2 of the proposed structures.", "known_errors": ["Against 9 binding energies of H, O and small molecules on Ru, Rh and Ir, derived from measurements, the mean absolute error was 0.33 eV (29% of the mean size) in rev-vdW-DF2, 0.49 (43%) in r²SCAN+rVV10, 0.33 (29%) in optB88-vdW and 0.29 (25%) in RPBE. In rev-vdW-DF2, all of them were too strong. RPBE's error is mostly that of NH₃ and two alkanes, which it binds too weakly or not at all. In rev-vdW-DF2, 7 differences between them of over 0.2 eV (0.61 on average) were 25% off, and 100% had the right sign. So rev-vdW-DF2 missed our pass mark (0.2 eV and 25%, with differences under 50% off and 85% right in sign). Trends between faces are barely tested. No measured case had a halogen, a precursor or a large ligand, or was on Mo or a compound.", "A random 75 early fragments were searched again, about three times as hard and from another seed. In rev-vdW-DF2 that found a state over 0.1 eV lower (3% of a mean formation energy) in 6 of them, by at most 0.8 eV. The larger ones among them had had about 50 to 65 starts on PET-MAD, where later ones have 112."], "first_starts_that_became_something_else_on_PET-MAD": {"SiH3Si* + 2 H*": 14, "SiH* + 4 H* + Si*": 12, "2 SiH* + 3 H*": 7, "SiH2Si* + 3 H*": 3, "others": 4}, "outcome": "No minimum was found in which it stays whole. In rev-vdW-DF2 the lowest of its starts relaxed to SiHSiH* + 3 H*.", "run_times": ["a search for a fragment's poses with the learned potential PET-MAD (87 atoms): 246 s on 16 vCPUs (AMD EPYC).", "relaxations with a learned potential, and not DFT (87 atoms): 21 s on one shared H100.", "rev-vdW-DF2 relaxation of a slab, 3 runs (80 to 87 atoms): 58 to 301 s each on 16 vCPUs (AMD EPYC, Intel Xeon).", "rev-vdW-DF2 single point on a slab, with a search for lower electronic states, 2 runs (80 atoms): 29 to 641 s each on 16 vCPUs (AMD EPYC).", "r²SCAN+rVV10 single point on a slab, with a search for lower electronic states (80 atoms): 193 s on 16 vCPUs (AMD EPYC).", "optB88-vdW single point on a slab, with a search for lower electronic states (80 atoms): 49 s on 16 vCPUs (AMD EPYC).", "RPBE single point on a slab, with a search for lower electronic states (80 atoms): 56 s on 16 vCPUs (AMD EPYC)."]}